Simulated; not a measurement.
{"series": "Binding of C₂H₃O₂⁻, to give Pt(II) with n × acetate, at a net charge of +2 − n", "what_changes": "the number of ligands, n", "about": "These values are gathered from the members' own records, and the series may have further members that aren't given here. A pair of members is compared in the methods that have both. The methods disagree on it if two put it in opposite orders, each by more than any stated margin, and it's otherwise too close to tell if one is within that margin. Signs are counted likewise. A percentage is null where the mean size is within the margin. Agreement between methods doesn't show that they're right.", "quantities": [{"quantity": "log₁₀ K of binding, with 12 outer waters", "methods_and_checks": ["Single points in def2-TZVPD and SMD water, with any CCSD(T) in a local approximation (DLPNO) and near its basis limit, on B3LYP-D4's structures and vibrations of the lowest forms that a learned potential proposed, at 25 °C. Any CCSD(T) has ωB97M-V's outer waters. All methods share their arrangements, which scatter by about 6 kJ/mol a solute, so small differences between members may be chance. Against 553 binding constants that were measured, or follow from measured constants, ωB97M-V's values with 12 outer waters were 2.5 powers of ten off on average (50% of their mean size), with a mean error of +1.8. The other methods' average misses were: PBE0-D3(BJ) 3.3, r²SCAN-D4 2.9, CCSD(T) 2.5 (on 131). Between like-charged cases that differ only in the ion or the ligand, the 2741 changes were off by 67% of their measured mean size, and 92% of the 1754 of a power of ten or more had the right sign. Within one oxidation state, the 2708 changes were off by 67% of their measured mean size, and 92% of the 1736 of a power of ten or more had the right sign. The check of ωB97M-V, whose marks were 2 powers of ten, 50% and 85%, was missed."], "members": [{"member": "n = 1", "note": "[Pt(H₂O)₄]²⁺ + C₂H₃O₂⁻ ⇌ [Pt(C₂H₃O₂)(H₂O)₃]⁺ + H₂O.", "ωB97M-V": 4.2, "PBE0-D3(BJ)": 5.5, "r²SCAN-D4": 5.2, "CCSD(T)": 5.3}, {"member": "n = 2", "note": "[Pt(C₂H₃O₂)(H₂O)₃]⁺ + C₂H₃O₂⁻ ⇌ [Pt(C₂H₃O₂)₂(H₂O)₂] + H₂O.", "ωB97M-V": 2.8, "PBE0-D3(BJ)": 3.3, "r²SCAN-D4": 3.0, "CCSD(T)": 3.5}], "agreement": {"margin": 0.5, "all methods": {"on_each_member's_sign": {"agree": 2, "disagree": 0}, "on_each_pair's_order": {"agree": 1, "disagree": 0}}, "PBE0-D3(BJ) against ωB97M-V": {"on_each_member's_sign": {"agree": 2, "disagree": 0}, "on_each_pair's_order": {"agree": 1, "disagree": 0}, "mean_difference": 0.9, "mean_absolute_difference_as_percent_of_the_mean_size": 25.7, "mean_absolute_difference_in_changes_between_members_as_percent_of_their_mean_size": 57.1}, "r²SCAN-D4 against ωB97M-V": {"on_each_member's_sign": {"agree": 2, "disagree": 0}, "on_each_pair's_order": {"agree": 1, "disagree": 0}, "mean_difference": 0.6, "mean_absolute_difference_as_percent_of_the_mean_size": 17.1, "mean_absolute_difference_in_changes_between_members_as_percent_of_their_mean_size": 57.1}, "CCSD(T) against ωB97M-V": {"on_each_member's_sign": {"agree": 2, "disagree": 0}, "on_each_pair's_order": {"agree": 1, "disagree": 0}, "mean_difference": 0.9, "mean_absolute_difference_as_percent_of_the_mean_size": 25.7, "mean_absolute_difference_in_changes_between_members_as_percent_of_their_mean_size": 28.6}}}, {"quantity": "log₁₀ K of binding, with no outer waters", "methods_and_checks": ["Single points in def2-TZVPD and SMD water, with any CCSD(T) in a local approximation (DLPNO) and near its basis limit, on B3LYP-D4's structures and vibrations of the lowest forms that a learned potential proposed, at 25 °C. Each species' form was chosen by ωB97M-V, allowing for outer waters, and so needn't be its lowest without them, or in another method. Against 553 binding constants that were measured, or follow from measured constants, ωB97M-V's values with no outer waters were 9.3 powers of ten off on average (185% of their mean size), with a mean error of +9.3. The other methods' average misses were: PBE0-D3(BJ) 10.0, r²SCAN-D4 10.1, LC-ωPBE-D3(BJ) 10.4, CCSD(T) 9.1 (on 188). Between like-charged cases that differ only in the ion or the ligand, the 2741 changes were off by 121% of their measured mean size, and 93% of the 1754 of a power of ten or more had the right sign. Within one oxidation state, the 2708 changes were off by 120% of their measured mean size, and 93% of the 1736 of a power of ten or more had the right sign. The check of ωB97M-V, whose marks were 2 powers of ten, 50% and 85%, was missed."], "members": [{"member": "n = 1", "note": "[Pt(H₂O)₄]²⁺ + C₂H₃O₂⁻ ⇌ [Pt(C₂H₃O₂)(H₂O)₃]⁺ + H₂O.", "ωB97M-V": 15.4, "PBE0-D3(BJ)": 16.8, "r²SCAN-D4": 18.0, "LC-ωPBE-D3(BJ)": 15.5, "CCSD(T)": 16.5}, {"member": "n = 2", "note": "[Pt(C₂H₃O₂)(H₂O)₃]⁺ + C₂H₃O₂⁻ ⇌ [Pt(C₂H₃O₂)₂(H₂O)₂] + H₂O.", "ωB97M-V": 11.7, "PBE0-D3(BJ)": 12.8, "r²SCAN-D4": 13.9, "LC-ωPBE-D3(BJ)": 11.8, "CCSD(T)": 12.4}], "agreement": {"margin": 0.5, "all methods": {"on_each_member's_sign": {"agree": 2, "disagree": 0}, "on_each_pair's_order": {"agree": 1, "disagree": 0}}, "PBE0-D3(BJ) against ωB97M-V": {"on_each_member's_sign": {"agree": 2, "disagree": 0}, "on_each_pair's_order": {"agree": 1, "disagree": 0}, "mean_difference": 1.25, "mean_absolute_difference_as_percent_of_the_mean_size": 9.2, "mean_absolute_difference_in_changes_between_members_as_percent_of_their_mean_size": 8.1}, "r²SCAN-D4 against ωB97M-V": {"on_each_member's_sign": {"agree": 2, "disagree": 0}, "on_each_pair's_order": {"agree": 1, "disagree": 0}, "mean_difference": 2.4, "mean_absolute_difference_as_percent_of_the_mean_size": 17.7, "mean_absolute_difference_in_changes_between_members_as_percent_of_their_mean_size": 10.8}, "LC-ωPBE-D3(BJ) against ωB97M-V": {"on_each_member's_sign": {"agree": 2, "disagree": 0}, "on_each_pair's_order": {"agree": 1, "disagree": 0}, "mean_difference": 0.1, "mean_absolute_difference_as_percent_of_the_mean_size": 0.7, "mean_absolute_difference_in_changes_between_members_as_percent_of_their_mean_size": 0.0}, "CCSD(T) against ωB97M-V": {"on_each_member's_sign": {"agree": 2, "disagree": 0}, "on_each_pair's_order": {"agree": 1, "disagree": 0}, "mean_difference": 0.9, "mean_absolute_difference_as_percent_of_the_mean_size": 6.6, "mean_absolute_difference_in_changes_between_members_as_percent_of_their_mean_size": 10.8}}}, {"quantity": "the product's shortest bond from the centre to that ligand, in Å", "methods_and_checks": ["B3LYP-D4 in C-PCM water, with no outer waters. Each species' form was chosen by ωB97M-V, allowing for outer waters, and so needn't be its lowest without them, or in another method."], "members": [{"member": "n = 1", "note": "In [Pt(C₂H₃O₂)(H₂O)₃]⁺.", "B3LYP-D4": 2.003}, {"member": "n = 2", "note": "In [Pt(C₂H₃O₂)₂(H₂O)₂].", "B3LYP-D4": 2.021}]}]}